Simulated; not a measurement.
{"formula": "KSeO2F", "space_group": "P2_1/m", "property": "infrared spectrum", "method": {"name": "r²SCAN, from the harmonic vibrations at Γ and the Born charges", "program": "dft", "known_error": "In our tests of r²SCAN on 200 measured infrared and Raman lines of 41 crystals, half of the frequencies were within 1.6% and nine in ten within 7%, soft ones worst, but no intensity was compared with a measurement."}, "notes": ["By symmetry, the optical modes are 9Ag + 6Bg, seen in Raman spectra alone; and 5Au + 7Bu, seen in infrared spectra alone.", "Only a few kinds of bond are examined in naming a mode's motion, so it may also stretch others.", "The lines are at their harmonic, transverse frequencies. Stability away from Γ wasn't calculated. Intensities are areas, averaged over directions and for a mole of the formula as it's written. A relative one has the largest as 100, and is null where symmetry forbids the line. Brackets give the direction of the field that is absorbed. Only the main shares of the kinetic energy are given.", "The remaining notes are on the crystal's structure and ground state.", "The gap in r²SCAN is typically 20 to 30% too narrow, by our tests."], "caution": "Some of these results are doubtful; see the notes after them.", "values": {"infrared_active_lines": 12, "strongest_line_cm-1": 864, "its_intensity_km_per_mol": 505, "total_intensity_km_per_mol": 1350, "highest_polar_longitudinal_frequency_cm-1": 926, "lines": [{"frequency_cm-1": 48, "symmetry": "Ag", "relative_intensity": null, "raman_active": true, "kinetic_energy": "Se 58%, F 19%", "motion": "shifts SeO₂F groups"}, {"frequency_cm-1": 55, "symmetry": "Bg", "relative_intensity": null, "raman_active": true, "kinetic_energy": "Se 52%, F 25%, O 20%", "motion": "shifts SeO₂F groups"}, {"frequency_cm-1": 56, "symmetry": "Au (∥ b)", "relative_intensity": 3, "raman_active": false, "kinetic_energy": "F 53%, O 25%, K 22%", "motion": "turns SeO₂F groups"}, {"frequency_cm-1": 71, "symmetry": "Ag", "relative_intensity": null, "raman_active": true, "kinetic_energy": "Se 50%, F 17%, O 17%", "motion": "shifts SeO₂F groups"}, {"frequency_cm-1": 81, "symmetry": "Bg", "relative_intensity": null, "raman_active": true, "kinetic_energy": "O 41%, K 41%"}, {"frequency_cm-1": 102, "symmetry": "Bu (⊥ b)", "relative_intensity": 5, "raman_active": false, "kinetic_energy": "K 48%, F 35%"}, {"frequency_cm-1": 104, "symmetry": "Ag", "relative_intensity": null, "raman_active": true, "kinetic_energy": "K 50%, F 27%"}, {"frequency_cm-1": 111, "symmetry": "Bg", "relative_intensity": null, "raman_active": true, "kinetic_energy": "O 66%, K 19%", "motion": "turns SeO₂F groups"}, {"frequency_cm-1": 112, "symmetry": "Au (∥ b)", "relative_intensity": 0, "raman_active": false, "kinetic_energy": "O 47%, Se 23%, K 23%", "motion": "turns SeO₂F groups"}, {"frequency_cm-1": 129, "symmetry": "Ag", "relative_intensity": null, "raman_active": true, "kinetic_energy": "K 76%, F 15%"}, {"frequency_cm-1": 130, "symmetry": "Bu (⊥ b)", "relative_intensity": 12, "raman_active": false, "kinetic_energy": "K 74%"}, {"frequency_cm-1": 131, "symmetry": "Ag", "relative_intensity": null, "raman_active": true, "kinetic_energy": "K 47%, F 21%, O 20%"}, {"frequency_cm-1": 134, "symmetry": "Au (∥ b)", "relative_intensity": 11, "raman_active": false, "kinetic_energy": "O 67%, K 32%", "motion": "turns SeO₂F groups"}, {"frequency_cm-1": 140, "symmetry": "Bg", "relative_intensity": null, "raman_active": true, "kinetic_energy": "K 36%, O 34%, F 17%", "motion": "turns SeO₂F groups"}, {"frequency_cm-1": 145, "symmetry": "Bu (⊥ b)", "relative_intensity": 3, "raman_active": false, "kinetic_energy": "K 31%, F 30%, O 26%", "motion": "turns SeO₂F groups"}, {"frequency_cm-1": 265, "symmetry": "Au (∥ b)", "relative_intensity": 2, "raman_active": false, "kinetic_energy": "O 63%, F 29%", "motion": "bends SeO₂F groups"}, {"frequency_cm-1": 270, "symmetry": "Bg", "relative_intensity": null, "raman_active": true, "kinetic_energy": "O 60%, F 31%", "motion": "bends SeO₂F groups"}, {"frequency_cm-1": 309, "symmetry": "Ag", "relative_intensity": null, "raman_active": true, "kinetic_energy": "O 64%, F 29%", "motion": "bends SeO₂F groups"}, {"frequency_cm-1": 311, "symmetry": "Bu (⊥ b)", "relative_intensity": 2, "raman_active": false, "kinetic_energy": "O 60%, F 32%", "motion": "bends SeO₂F groups"}, {"frequency_cm-1": 378, "symmetry": "Bu (⊥ b)", "relative_intensity": 91, "raman_active": false, "kinetic_energy": "F 65%, Se 29%", "motion": "stretches Se–F"}, {"frequency_cm-1": 385, "symmetry": "Ag", "relative_intensity": null, "raman_active": true, "kinetic_energy": "F 67%, Se 27%", "motion": "stretches Se–F"}, {"frequency_cm-1": 402, "symmetry": "Bu (⊥ b)", "relative_intensity": 18, "raman_active": false, "kinetic_energy": "O 77%, Se 21%", "motion": "bends SeO₂F groups"}, {"frequency_cm-1": 414, "symmetry": "Ag", "relative_intensity": null, "raman_active": true, "kinetic_energy": "O 79%, Se 17%", "motion": "bends SeO₂F groups"}, {"frequency_cm-1": 864, "symmetry": "Au (∥ b)", "relative_intensity": 100, "raman_active": false, "kinetic_energy": "O 79%, Se 21%", "motion": "stretches Se–O antisymmetrically"}, {"frequency_cm-1": 884, "symmetry": "Bg", "relative_intensity": null, "raman_active": true, "kinetic_energy": "O 79%, Se 21%", "motion": "stretches Se–O antisymmetrically"}, {"frequency_cm-1": 905, "symmetry": "Bu (⊥ b)", "relative_intensity": 21, "raman_active": false, "kinetic_energy": "O 87%", "motion": "stretches Se–O symmetrically"}, {"frequency_cm-1": 907, "symmetry": "Ag", "relative_intensity": null, "raman_active": true, "kinetic_energy": "O 87%", "motion": "stretches Se–O symmetrically"}]}, "structure": {"cell": {"a": 4.532, "b": 5.991, "c": 7.171, "beta": 109.75}, "sites": [["K", "2e", 0.1537, 0.25, 0.3237], ["Se", "2e", 0.4394, 0.25, 0.8477], ["O", "4f", 0.3622, 0.03, 0.7028], ["F", "2e", 0.0664, 0.25, 0.9117]], "relaxed_in": "r²SCAN", "starting_structure": "a calculated one from the Materials Project"}, "ground_state": {"method": "r²SCAN", "program": "dft", "energy_above_hull_meV_per_atom": 0, "magnetic_order": "none"}, "notes_on_the_results": {"notes": ["The second strongest line, at 378 cm⁻¹, is 91% as strong as the strongest, so a small error could make them change places.", "The Born charges, as means over directions and each element's atoms, are 1.21 for K, 2.40 for Se, −1.20 for O and −1.20 for F. A line's dipole needn't follow from the mean Born charges, since their principal values run from 1.51 to 2.84 for Se, from −1.98 to −0.75 for O and from −2.47 to −0.57 for F."]}, "run_times": {"this_property": ["r²SCAN DFPT Γ-point phonons, permittivity and Born charges with their ground state (10 atoms, 60 k-points, further k-points of its own for the field's response): 25 s on 16 vCPUs (AMD EPYC)."]}}